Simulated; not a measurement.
{"formula": "Cs3SbO4", "space_group": "Pnma", "property": "refractive index and optical absorption", "method": {"name": "r²SCAN+rVV10 by independent particles, moved to HSE06's gap, without excitons, local fields, phonons or spin–orbit coupling", "program": "dft", "known_error": "In our tests on 54 crystals with direct gaps over 1.2 eV, it missed the refractive index measured below the gap by 3% on average, while Abbe numbers were about a quarter too high, and absorption near the edge was often only half the measured."}, "notes": ["If p, d or f levels of Sb form a band edge, spin–orbit coupling mixes them, which can brighten a weak or forbidden transition, though not one that parity forbids.", "The remaining notes are on the crystal's structure and ground state.", "The gap in r²SCAN+rVV10 is typically 20 to 30% too narrow, by our tests."], "values": {"refractive_index_at_long_wavelengths": 1.72, "electronic_permittivity": 2.94, "refractive_index_at_589_nm": 1.74, "refractive_index_at_589_nm_by_polarisation": {"along a": 1.74, "along b": 1.74, "along c": 1.75}, "birefringence_at_long_wavelengths": 0.012, "birefringence_at_589_nm": 0.013, "abbe_number": 37, "onset_of_direct_absorption_at_1_per_μm_eV": 5.06, "onset_above_band_gap_eV": 0.42, "onset_of_direct_absorption_at_10_per_μm_eV": 5.5, "direct_absorption_at_589_nm_per_μm": 0, "efficiency_of_an_ideal_solar_cell_0.5_μm_thick_by_direct_absorption_percent": 0.0}, "structure": {"cell": {"a": 12.77, "b": 9.143, "c": 6.795}, "sites": [["Cs", "4c", 0.0759, 0.25, 0.1497], ["Cs", "8d", 0.1468, 0.0057, 0.7], ["Sb", "4c", 0.3883, 0.25, 0.7735], ["O", "4c", 0.0054, 0.25, 0.5562], ["O", "4c", 0.2663, 0.25, 0.9309], ["O", "8d", 0.1102, 0.5798, 0.1173]], "relaxed_in": "r²SCAN+rVV10", "starting_structure": "a calculated one from the Materials Project"}, "ground_state": {"method": "r²SCAN+rVV10", "program": "dft", "energy_above_hull_meV_per_atom": 0, "magnetic_order": "none"}, "notes_on_the_results": {"notes": ["Every transition is moved up by 1.09 eV, which makes the least direct gap 4.65 eV, as in HSE06. That is also its band gap.", "The transition across r²SCAN+rVV10's least direct gap, at Γ, is weak: its Kane energy 2|p|²/m is 0.03 eV, as a mean over polarisations (0.00 along a, 0.08 along b and 0.00 along c). The first transition at that point whose mean Kane energy is 1 eV or more lies 0.42 eV higher.", "Direct absorption that is under 1 per μm, but can still matter in a thick piece, begins at the least direct gap of 4.65 eV.", "The polarisations' onsets lie close together: their spread, from where one reaches 1 per μm to where all do, is 0.07 eV.", "Up to 12 eV, the mean ε₂, smoothed by 0.1 eV, has peaks of 4.1 at 6.2 eV, 0.67 at 6.9 eV and 2.8 at 8.3 eV.", "The onsets share the error of HSE06's gap. In our tests on crystals other than halides to which it gave 4 to 6 eV, HSE06 missed 14 measured band gaps by 0.4 eV on average, nearly always too narrow, and 28 edges of absorption by as much, either way."]}, "run_times": {"this_property": ["HSE06 single point with band energies (32 atoms, 8 k-points, bands at 4 k-points): 29 s on 32 vCPUs (AMD EPYC).", "r²SCAN+rVV10 single point with independent-particle optics (32 atoms, 24 k-points, 276 bands, k·p interpolation between the k-points): 57 s on 16 vCPUs (AMD EPYC).", "r²SCAN+rVV10 single point with independent-particle optics (32 atoms, 24 k-points, 1 k-point for the optics, 72 empty bands): 30 s on 16 vCPUs (AMD EPYC).", "Together these used 39 vCPU-minutes."]}}